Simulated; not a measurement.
{"material": "amorphous SiO₂/largely crystalline HfO₂ with an oxide layer of 50% Dy and 50% Ta", "family": "dipole layers between amorphous silica and largely crystalline hafnia", "design": {"dopant": "Ta", "codopant": "Dy", "share": 50}, "added_cations_1e14_per_cm2": {"Dy": 3.63, "Ta": 3.63}, "method": "Learned potentials made this structure. NEP89 quenched the two films, and PET-MAD relaxed them, and then, with every mass set to 25 u, melted the middle of the stack at 5000 K, held it at 3200 K for 4.5 ps, cooled it to 1400 K in 9 ps and then to 100 K, and relaxed it. r²SCAN in our DFT code at 500 eV (PAW, Γ point, dipole correction) then relaxed it for up to 12 steps, towards 0.12 eV/Å. Atoms tagged 0 stayed where the potentials put them, and those tagged 2 moved as one body. The undoped stacks' and crystalline oxides' values were calculated beforehand in our DFT code, with the same PAW files. A threshold shift is the vacuum step of a blank, which is the same stack with a layer of HfO₂, less this stack's. The learned potential is poor for open 4f shells, so it melted Y in place of Dy, and only the DFT relaxation tells the two apart. There Dy is trivalent, with its 4f electrons held in the core, so their levels are left out of the gap.", "check_against_measurements": "This method missed its check: for six elements, differences between mean shifts were 0.32 V off, where 0.25 was allowed and predicting no change gives 0.44. That supports a large change's direction, and not its size. The other quantities are unchecked. Measured with Dy alone, in other stacks: about −0.25 V from a 1 nm cap, of which an unknown share reached the interface (Van Elshocht et al., Journal of Vacuum Science and Technology B 27, 209, 2009).", "limits": "There is no silicon channel, gate metal or fixed charge, and the layer was put at the interface by hand. The potentials have no explicit long-range electrostatics. PET-MAD's energies favour large dipoles more than r²SCAN's do, so it probably exaggerates differences between layers. The slab's free faces can set its gap. The melt's height is fixed by an assumed volume for each oxide, which the added thickness mostly repeats.", "note": "This is one small glass. Its step scatters from glass to glass by 0.6 to 1.2 V, depending on the layer, so only the mean of many is a prediction. A state's shares are as our DFT code divides it among the atoms, and another division would give other shares.", "caution": "Some of these results are doubtful; see the notes after them.", "zero_of_the_shifts": "The blank only adds HfO₂ to HfO₂, which should shift nothing, yet its vacuum step lies 0.26 ± 0.05 V from that of the stack with no layer, for an unknown cause. So the zero of these shifts is unsure by about that much, and those from the blank were mostly more negative than the measured ones. This layer's mean shift is negative from the blank and positive from the stack with no layer, so the calculation doesn't show which way it moves a threshold.", "threshold_shift_of_all_cells_V": {"mean": -0.116, "standard_error": 0.074, "cells": 128, "mean_from_the_stack_with_no_layer": 0.149}, "r2SCAN": {"vacuum_step_hafnia_less_silica_eV": -1.767, "slab_gap_eV": 3.805, "highest_filled_state_shares": {"Si": 0.02, "O": 0.95, "Hf": 0.02, "Dy": 0.01, "Ta": 0.0}, "lowest_empty_state_shares": {"Si": 0.0, "O": 0.46, "Hf": 0.53, "Dy": 0.0, "Ta": 0.01}, "threshold_shift_V": -0.086, "largest_force_left_eV_per_angstrom": 0.11, "dopants": {"Dy": {"effective_coordination_number": 6.37, "oxygen_bond_angstrom": 2.298, "share_of_its_oxygens_on_Si": 0.42, "share_of_its_oxygens_on_Hf": 0.58}, "Ta": {"effective_coordination_number": 4.87, "oxygen_bond_angstrom": 1.931, "share_of_its_oxygens_on_Si": 0.22, "share_of_its_oxygens_on_Hf": 0.56}}, "Si_O_Si_bridges": 41, "oxygens_on_one_Si": 14, "O_O_bonds": 0}, "structure_from_the_learned_potentials": {"cell_angstrom": [10.5, 10.5, 29.0], "elements": "Si Si Si O O O O O Si O O O O O O O O O Si O Si O O O Si O O O O O Si O Si O O Si Si O Si Si Si O O O Si O O O Si O O Si O Si Si O O O O O O O O Si O O O Si Si O Si Si Hf O O Hf Hf O Hf O O O O O O Hf O Hf O Hf Hf O O Hf Hf O O O O Hf O O Hf O O O O Hf Hf Hf O Hf O O O O O Hf O O O O O Hf O Hf Hf O Hf O O O Hf O Hf O O O O O Hf O O O O Dy O O O O O O Dy Ta O Ta Dy O Dy O Ta O O O O O Ta O", "tags": "101000110010010110110100101010110101100011110110011011010001100101011000122122212221121222221212122211121121112211112121112121221111222221211121111111111111111111111111", "positions_angstrom": [[6.274, 6.649, 13.79], [5.356, 6.507, 5.658], [5.638, 1.391, 8.861], [4.18, 5.397, 5.497], [1.628, 4.806, 5.425], [1.114, 8.47, 7.592], [4.852, 1.681, 10.243], [2.781, 6.14, 12.572], [8.049, 5.33, 5.869], [6.78, 2.412, 8.322], [1.742, 8.729, 14.211], [6.089, 2.103, 5.806], [2.906, 4.525, 7.721], [4.398, 0.874, 12.714], [0.042, 10.028, 5.793], [7.024, 1.348, 11.379], [6.932, 5.545, 14.784], [6.75, 5.894, 5.064], [2.933, 5.584, 8.99], [7.444, 7.692, 13.336], [1.043, 8.726, 5.999], [5.727, 7.957, 9.473], [2.514, 9.02, 5.44], [9.442, 9.755, 8.126], [0.361, 1.579, 9.413], [4.476, 9.098, 7.344], [2.918, 9.28, 11.529], [7.927, 3.803, 6.378], [0.776, 10.402, 12.487], [8.487, 1.21, 6.575], [0.284, 4.618, 10.195], [1.6, 0.798, 10.12], [0.017, 8.71, 8.749], [0.282, 4.799, 11.824], [3.513, 2.834, 5.784], [0.781, 10.084, 14.07], [8.383, 0.407, 11.21], [0.571, 7.324, 5.339], [4.574, 1.642, 6.157], [4.758, 7.742, 8.178], [5.457, 0.883, 11.52], [9.479, 1.142, 10.236], [6.317, 10.427, 8.92], [5.579, 9.721, 11.365], [0.358, 5.767, 5.778], [0.627, 3.126, 9.738], [0.63, 8.997, 10.196], [5.62, 6.753, 7.24], [9.351, 6.058, 8.304], [1.478, 5.595, 9.697], [9.338, 4.985, 9.528], [4.083, 9.208, 5.763], [3.982, 5.368, 10.242], [2.274, 8.05, 15.658], [9.804, 0.37, 6.997], [9.584, 7.439, 9.041], [4.896, 7.964, 5.038], [0.142, 5.61, 7.399], [4.504, 1.344, 7.762], [7.982, 9.433, 10.54], [1.079, 6.025, 18.267], [0.369, 1.413, 7.702], [4.37, 0.25, 5.339], [4.116, 5.372, 11.884], [9.456, 5.36, 5.043], [4.098, 3.895, 12.454], [3.315, 7.041, 8.344], [1.57, 9.97, 11.097], [6.454, 9.276, 10.039], [8.207, 6.273, 7.19], [3.06, 4.377, 6.098], [7.349, 2.369, 6.786], [7.839, 9.438, 14.139], [9.903, 5.215, 23.905], [6.406, 8.022, 23.961], [8.183, 0.125, 19.84], [1.156, 9.173, 23.53], [9.905, 10.465, 23.906], [8.153, 3.922, 23.534], [6.37, 0.903, 20.235], [1.155, 7.703, 22.139], [1.153, 5.179, 21.947], [2.903, 5.215, 23.901], [9.923, 1.078, 20.372], [1.035, 4.064, 16.725], [2.905, 1.339, 22.431], [5.148, 0.428, 17.158], [8.156, 9.172, 23.534], [6.401, 2.772, 23.962], [6.404, 1.336, 22.436], [1.154, 3.923, 23.529], [8.152, 2.452, 22.148], [5.35, 8.974, 18.664], [2.905, 6.589, 22.431], [8.218, 6.794, 19.247], [4.663, 10.428, 21.948], [6.486, 6.803, 20.318], [2.905, 8.025, 23.956], [4.66, 5.179, 21.949], [4.655, 3.923, 23.531], [7.633, 5.032, 18.461], [1.621, 3.708, 14.139], [1.799, 7.936, 18.82], [8.155, 7.702, 22.145], [4.739, 2.376, 18.689], [4.648, 5.101, 19.019], [8.154, 5.176, 21.951], [5.573, 8.826, 16.395], [10.415, 5.844, 16.398], [1.265, 0.476, 19.72], [4.657, 7.703, 22.143], [9.902, 1.337, 22.434], [2.912, 6.944, 20.285], [6.947, 3.003, 17.022], [1.595, 0.878, 14.768], [2.37, 3.933, 19.471], [8.154, 10.427, 21.951], [4.142, 3.563, 20.115], [6.404, 5.213, 23.908], [0.318, 9.307, 19.12], [9.911, 3.556, 19.151], [3.236, 2.648, 16.208], [1.153, 10.428, 21.947], [8.871, 2.892, 17.582], [9.908, 8.024, 23.957], [4.638, 0.293, 19.243], [4.658, 9.173, 23.532], [1.152, 2.452, 22.14], [0.642, 4.83, 19.854], [2.862, 9.667, 19.269], [5.445, 2.166, 14.828], [8.171, 8.833, 19.109], [6.406, 6.586, 22.435], [4.655, 2.454, 22.142], [9.904, 6.588, 22.433], [6.405, 10.463, 23.91], [2.906, 10.466, 23.9], [1.299, 1.296, 17.85], [2.902, 2.775, 23.955], [3.588, 8.997, 15.75], [4.766, 7.105, 19.322], [3.046, 1.459, 20.345], [9.905, 2.774, 23.959], [9.905, 6.447, 20.29], [9.222, 7.088, 17.411], [9.511, 9.328, 17.162], [6.165, 6.876, 17.305], [5.179, 7.453, 14.68], [8.585, 0.908, 18.057], [5.054, 4.433, 16.477], [5.443, 6.186, 12.433], [9.915, 9.743, 14.891], [3.07, 5.063, 17.233], [1.235, 5.319, 13.368], [8.858, 4.615, 16.333], [1.246, 2.209, 16.232], [4.152, 9.112, 13.302], [9.901, 2.081, 16.054], [3.536, 2.465, 13.828], [2.215, 6.398, 15.485], [5.19, 2.299, 16.595], [8.675, 0.095, 12.749], [1.136, 8.348, 16.797], [10.399, 6.122, 14.388], [3.427, 7.24, 17.746], [7.598, 9.067, 16.158], [6.816, 5.163, 16.684], [5.938, 9.878, 14.486]]}, "structure_after_r2SCAN": {"cell_angstrom": [10.5, 10.5, 29.0], "elements": "Si Si Si O O O O O Si O O O O O O O O O Si O Si O O O Si O O O O O Si O Si O O Si Si O Si Si Si O O O Si O O O Si O O Si O Si Si O O O O O O O O Si O O O Si Si O Si Si Hf O O Hf Hf O Hf O O O O O O Hf O Hf O Hf Hf O O Hf Hf O O O O Hf O O Hf O O O O Hf Hf Hf O Hf O O O O O Hf O O O O O Hf O Hf Hf O Hf O O O Hf O Hf O O O O O Hf O O O O Dy O O O O O O Dy Ta O Ta Dy O Dy O Ta O O O O O Ta O", "tags": "101000110010010110110100101010110101100011110110011011010001100101011000122122212221121222221212122211121121112211112121112121221111222221211121111111111111111111111111", "positions_angstrom": [[6.48, 6.687, 13.622], [5.356, 6.507, 5.658], [5.652, 1.377, 8.84], [4.18, 5.397, 5.497], [1.628, 4.806, 5.425], [1.114, 8.47, 7.592], [4.903, 1.658, 10.238], [2.956, 6.183, 12.444], [8.049, 5.33, 5.869], [6.78, 2.412, 8.322], [1.946, 8.794, 14.043], [6.089, 2.103, 5.806], [2.906, 4.525, 7.721], [4.48, 0.828, 12.67], [0.042, 10.028, 5.793], [7.112, 1.356, 11.34], [7.157, 5.565, 14.584], [6.75, 5.894, 5.064], [2.965, 5.581, 8.97], [7.648, 7.727, 13.172], [1.043, 8.726, 5.999], [5.76, 7.964, 9.449], [2.514, 9.02, 5.44], [9.442, 9.755, 8.126], [0.446, 1.599, 9.368], [4.476, 9.098, 7.344], [3.053, 9.251, 11.342], [7.927, 3.803, 6.378], [0.97, 10.481, 12.363], [8.487, 1.21, 6.575], [0.339, 4.617, 10.16], [1.701, 0.778, 9.984], [0.017, 8.71, 8.749], [0.373, 4.796, 11.787], [3.513, 2.834, 5.784], [0.99, 10.158, 13.933], [8.477, 0.437, 11.13], [0.571, 7.324, 5.339], [4.574, 1.642, 6.157], [4.758, 7.742, 8.178], [5.558, 0.875, 11.491], [9.559, 1.183, 10.172], [6.353, 10.424, 8.868], [5.699, 9.718, 11.325], [0.358, 5.767, 5.778], [0.742, 3.138, 9.713], [0.651, 9.003, 10.185], [5.62, 6.753, 7.24], [9.351, 6.058, 8.304], [1.522, 5.62, 9.689], [9.378, 4.967, 9.519], [4.083, 9.208, 5.763], [4.087, 5.354, 10.147], [2.489, 8.117, 15.482], [9.804, 0.37, 6.997], [9.586, 7.436, 9.045], [4.896, 7.964, 5.038], [0.142, 5.61, 7.399], [4.504, 1.344, 7.762], [8.064, 9.461, 10.471], [1.322, 6.132, 18.077], [0.369, 1.413, 7.702], [4.37, 0.25, 5.339], [4.286, 5.406, 11.773], [9.456, 5.36, 5.043], [4.308, 3.941, 12.366], [3.315, 7.041, 8.344], [1.698, 9.966, 10.974], [6.535, 9.273, 9.978], [8.207, 6.273, 7.19], [3.06, 4.377, 6.098], [7.349, 2.369, 6.786], [8.038, 9.461, 14.001], [10.138, 5.3, 23.692], [6.642, 8.106, 23.747], [8.408, 0.208, 19.632], [1.392, 9.258, 23.316], [10.14, 10.549, 23.693], [8.389, 4.007, 23.321], [6.6, 0.996, 20.035], [1.39, 7.788, 21.926], [1.388, 5.263, 21.734], [3.139, 5.3, 23.687], [10.153, 1.154, 20.169], [1.265, 4.162, 16.587], [3.14, 1.424, 22.217], [5.369, 0.508, 16.955], [8.392, 9.256, 23.32], [6.637, 2.857, 23.748], [6.639, 1.42, 22.223], [1.389, 4.008, 23.316], [8.388, 2.536, 21.934], [5.6, 9.062, 18.481], [3.141, 6.674, 22.218], [8.442, 6.863, 19.018], [4.898, 10.513, 21.735], [6.727, 6.875, 20.115], [3.141, 8.11, 23.743], [4.895, 5.264, 21.736], [4.89, 4.007, 23.318], [7.916, 5.04, 18.26], [1.783, 3.773, 14.04], [2.047, 8.045, 18.62], [8.391, 7.787, 21.932], [4.994, 2.471, 18.481], [4.909, 5.188, 18.818], [8.389, 5.26, 21.737], [5.79, 8.883, 16.219], [10.652, 5.932, 16.233], [1.494, 0.566, 19.517], [4.892, 7.788, 21.929], [10.138, 1.421, 22.22], [3.144, 7.018, 20.079], [7.177, 3.077, 16.779], [1.792, 0.95, 14.625], [2.644, 4.056, 19.257], [8.389, 10.511, 21.738], [4.408, 3.649, 19.908], [6.639, 5.298, 23.695], [0.562, 9.393, 18.926], [10.181, 3.642, 18.984], [3.453, 2.73, 16.036], [1.388, 10.513, 21.734], [9.072, 3.017, 17.436], [10.143, 8.109, 23.744], [4.874, 0.383, 19.03], [4.894, 9.258, 23.318], [1.388, 2.536, 21.926], [0.902, 4.931, 19.648], [3.104, 9.759, 19.086], [5.64, 2.237, 14.615], [8.428, 8.91, 18.935], [6.641, 6.671, 22.221], [4.89, 2.538, 21.928], [10.139, 6.672, 22.219], [6.64, 10.548, 23.696], [3.141, 10.55, 23.686], [1.505, 1.382, 17.667], [3.138, 2.86, 23.742], [3.804, 9.061, 15.551], [5.008, 7.186, 19.138], [3.283, 1.562, 20.134], [10.14, 2.859, 23.745], [10.124, 6.521, 20.075], [9.454, 7.182, 17.219], [9.735, 9.427, 16.989], [6.452, 6.93, 17.165], [5.402, 7.468, 14.549], [8.808, 1.011, 17.868], [5.278, 4.51, 16.287], [5.611, 6.249, 12.278], [10.131, 9.798, 14.752], [3.303, 5.14, 17.072], [1.406, 5.381, 13.246], [9.107, 4.698, 16.137], [1.435, 2.316, 16.054], [4.287, 9.091, 13.153], [10.102, 2.201, 15.892], [3.681, 2.497, 13.699], [2.43, 6.467, 15.325], [5.408, 2.382, 16.383], [8.854, 0.15, 12.648], [1.368, 8.44, 16.624], [10.606, 6.257, 14.239], [3.687, 7.329, 17.548], [7.808, 9.134, 16.017], [7.052, 5.216, 16.482], [6.139, 9.886, 14.317]]}, "notes_on_the_results": {"known_limit": "Where our DFT code holds a lanthanide's 4f shell in the core, it uses pslibrary's PAW files with an added f projector. That projector was set by agreement with VASP, so a repeat in VASP isn't wholly independent. "}, "run_times": ["melt and quench of 2 cells with the learned potential PET-MAD, 64 runs (168 atoms): 2,017 to 6,355 s each on 4 vCPUs (AMD EPYC, Intel Xeon).", "r²SCAN relaxation in our DFT code, 128 runs (168 atoms): 111 to 1,017 s each on 16 vCPUs (AMD EPYC, Intel Xeon).", "HSE06 single point in our DFT code, 4 runs (168 atoms): 610 to 1,222 s each on 16 vCPUs (AMD EPYC, Intel Xeon)."]}